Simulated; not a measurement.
{"formula": "TlAg2RuCl8", "space_group": "P2/m", "property": "magnetic ground state among collinear orders", "method": {"name": "r²SCAN+rVV10", "program": "dft", "known_error": "On insulators without a U in our tests, it told rightly whether a magnet has a net moment or is an antiferromagnet in 124 of 135, missed measured ordered moments by 0.4 μB on average, and gave an order to 9 of 22 that really have none. Its competing phases and elements may have used any of our builds. Put on one zero, their energies agreed within 0.13 meV per atom in nine of ten, but about one magnetic run in fifty ended in another state."}, "notes": ["The moments are spins alone, and a site's is that within a sphere whose radius is about 0.4 of its atom's shortest bond. That holds only a third to three quarters of a 4d or 5d ion's spin.", "A label such as Cl2 counts that element's sites, in the structure's order.", "The values with spin–orbit coupling rest on a further run, with no atom moved and the spins started along c. All the others leave it out.", "Without a U, the gap in r²SCAN+rVV10 of a compound with moments on an open d shell can be several times too narrow.", "The magnetic orders were compared without spin–orbit coupling, which is strong on Ru, and can change which is lowest."], "caution": "Some of these results are doubtful; see the notes after them.", "values": {"magnetic_order": "antiferromagnetic", "kind_of_order_is_decided_in_this_method": true, "net_moment_μB_per_formula_unit": 0.0, "site_moments_μB": {"Ru": [0.73, -0.73], "Cl2": [0.04, -0.04]}, "with_spin_orbit": {"sizes_of_spin_moments_μB": {"Ru": 0.72}}, "without_it_on_the_same_k_points": {"sizes_of_spin_moments_μB": {"Ru": 0.73}}, "list_of_orders": [{"order": "the ground state's order (spins opposed in all of the Ru–Ru pairs at 5.90 Å, all at 6.21 Å and all at 7.73 Å)", "energy_meV_per_magnetic_atom": -2.2}, {"order": "spins opposed in none of the Ru–Ru pairs at 5.90 Å, all at 6.21 Å and all at 7.73 Å", "energy_meV_per_magnetic_atom": -1.9}, {"order": "spins opposed in half of the Ru–Ru pairs at 5.90 Å, half at 6.21 Å and all at 7.73 Å", "energy_meV_per_magnetic_atom": -1.7}, {"order": "spins opposed in none of the Ru–Ru pairs at 5.90 Å, all at 6.21 Å and none at 7.73 Å", "energy_meV_per_magnetic_atom": -1.3}, {"order": "parallel spins", "energy_meV_per_magnetic_atom": 0}]}, "structure": {"cell": {"a": 5.897, "b": 7.727, "c": 6.211, "beta": 92.32}, "sites": [["Tl", "1a", 0, 0, 0], ["Ag", "2l", 0.5, 0.2629, 0.5], ["Ru", "1b", 0, 0.5, 0], ["Cl", "2m", 0.261, 0, 0.3414], ["Cl", "2n", 0.2303, 0.5, 0.3184], ["Cl", "4o", 0.2257, 0.2792, 0.8563]], "relaxed_in": "r²SCAN+rVV10", "starting_structure": "a calculated one from the Alexandria database"}, "ground_state": {"method": "r²SCAN+rVV10", "program": "dft", "energy_above_hull_meV_per_atom": 23}, "notes_on_the_results": {"notes": ["By their coarse meshes of k-points, the list's energies can be several meV off.", "The crystal's strongest bonds, judged by their lengths, formed layers before its relaxation, and now form a three-dimensional network.", "Spins are opposed in all of the Ru–Ru pairs at 5.90 Å and in all at 6.21 Å. The spins form alternating (1 1 −1) layers, 3.8 Å apart.", "This is the lowest state found from 14 collinear starts. The list's distances and energies, per Ru, are from rougher runs with fewer k-points, on the structure relaxed from parallel spins. With the full k-points, and relaxed only where that promised a gain, this state lies 2.1 meV per Ru below parallel spins. Relaxing this order promised next to no gain, so its structure is the one to which the parallel start relaxed. The list leaves out further states, from −1.3 up."]}}